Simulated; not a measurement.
{"formula": "Y4RhBi", "space_group": "P2_1/m", "property": "magnetic moments under pressure", "method": {"name": "r²SCAN, from cells of slightly less and more volume with the shape and atoms relaxed, at 0 K", "program": "dft", "known_error": "In our tests of r²SCAN on three strongly magnetic metals, the net moment's fall with pressure was within 12% of the measured one in two of them, but three times too small in YFe₂, and in 29 crystals whose d ln m/d ln V was 1 or more, another meta-GGA found no magnetic order in half, and typically differed by a factor of two in the rest."}, "notes": ["The values leave out spin–orbit coupling."], "caution": "Some of these results are doubtful; see the notes after them.", "structure": {"cell": {"a": 6.225, "b": 6.671, "c": 8.667, "beta": 109.69}, "sites": [["Y", "2e", 0.0631, 0.25, 0.411], ["Y", "2e", 0.0998, 0.25, 0.8747], ["Y", "4f", 0.4906, 0.501, 0.296], ["Rh", "2e", 0.7631, 0.25, 0.5691], ["Bi", "2e", 0.7084, 0.25, 0.0471]], "relaxed_in": "r²SCAN", "starting_structure": "a calculated one from the Alexandria database"}, "values": {"log_moment_slope_with_log_volume": null, "hydrostatic_bulk_modulus_GPa": 51.6}, "ground_state": {"method": "r²SCAN", "program": "dft", "energy_above_hull_meV_per_atom": 63, "magnetic_order": "ferromagnetic"}, "notes_on_the_results": {"notes": ["With 2% less and more volume (steps of 0.02 in ln V), and the shape and atoms relaxed, in the same magnetic order, the pressure changes by +1.06 and −1.01 GPa, which is a bulk modulus of 51.6 GPa. Each 1% of volume changes a by 0.42%, b by 0.41% and c by 0.13%, and the angles too.", "The integral of the spin density's size, which is 0.14 μB per atom, changes by −15.17% when squeezed and by +5.96% when stretched. Those make no single slope, as where the spin state changes. The squeezed side alone gives a d ln m/d ln V of 7.59 and the stretched side 2.98, and neither counts as a result.", "The remaining notes are on the crystal's structure and ground state.", "DFT often gives a metal weak moments that the real one lacks, so this one's may not be real."]}, "run_times": {"this_property": ["r²SCAN relaxation in a fixed cell, 7 runs (12 atoms, 270 k-points, spin-polarised): from 2.6 min (3 steps) to 4.8 min (4 steps) on 16 vCPUs (Intel Xeon), summing to 25 min."]}}